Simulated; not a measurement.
{"series": "Ions by the loss of PF3 from Ir(PF3)X, in the gas", "what_changes": "the ligand X", "about": "These values are gathered from the members' own records, and the series may have further members that aren't given here. A pair of members is compared in the methods that have both. The methods disagree on it if two put it in opposite orders, each by more than any stated margin, and it's otherwise too close to tell if one is within that margin. Signs are counted likewise. A percentage is null where the mean size is within the margin. Agreement between methods doesn't show that they're right.", "quantities": [{"quantity": "the threshold at 0 K of dissociative attachment, with the electron on what is lost, in eV", "methods_and_checks": ["A threshold is the least energy that an electron has to bring for the parts at rest, with no barrier or resonance calculated, and a negative one means that the step gives out energy. Single points in PySCF, in a triple-zeta basis with diffuse functions (quadruple zeta for CCSD(T)), on ωB97X-D3(BJ) structures, with a shared spin–orbit shift and, unless the value is vertical, zero-point energy. A member may never have been made. Each ion has the lowest form that any start reached. Other isomers weren't searched for, and may lie lower. Thresholds of attachment aren't checked against measurements."], "members": [{"member": "e⁻ + IrCp(PF3) → IrCp + PF3⁻ (X = Cp)", "note": "The singlet of IrCp(PF3) lies too close to its triplet to be sure of its spin.", "ωB97M-V": 3.12, "PBE0-D3(BJ)": 3.15, "r²SCAN-D4": 3.25, "B2GP-PLYP-D3(BJ)": 3.36}, {"member": "e⁻ + IrH(PF3) → IrH + PF3⁻ (X = H)", "note": "ωB97M-V is 0.50 eV from CCSD(T) for this value, so the main value is unsure. The spin–orbit shift, which is only rough for a transition metal's ions, is 0.42 eV for this value.", "ωB97M-V": 2.39, "PBE0-D3(BJ)": 2.5, "r²SCAN-D4": 2.68, "B2GP-PLYP-D3(BJ)": 2.89, "CCSD(T)": 2.89}, {"member": "e⁻ + IrCl(PF3) → IrCl + PF3⁻ (X = Cl)", "ωB97M-V": 2.61, "PBE0-D3(BJ)": 2.75, "r²SCAN-D4": 2.78, "B2GP-PLYP-D3(BJ)": 2.88, "CCSD(T)": 2.88}], "agreement": {"margin": 0.05, "all methods": {"on_each_member's_sign": {"agree": 3, "disagree": 0}, "on_each_pair's_order": {"agree": 2, "disagree": 0, "too_close_to_tell": 1}}, "PBE0-D3(BJ) against ωB97M-V": {"on_each_member's_sign": {"agree": 3, "disagree": 0}, "on_each_pair's_order": {"agree": 3, "disagree": 0}, "mean_difference": 0.0933, "mean_absolute_difference_as_percent_of_the_mean_size": 3.4, "mean_absolute_difference_in_changes_between_members_as_percent_of_their_mean_size": 15.1}, "r²SCAN-D4 against ωB97M-V": {"on_each_member's_sign": {"agree": 3, "disagree": 0}, "on_each_pair's_order": {"agree": 3, "disagree": 0}, "mean_difference": 0.197, "mean_absolute_difference_as_percent_of_the_mean_size": 7.3, "mean_absolute_difference_in_changes_between_members_as_percent_of_their_mean_size": 21.9}, "B2GP-PLYP-D3(BJ) against ωB97M-V": {"on_each_member's_sign": {"agree": 3, "disagree": 0}, "on_each_pair's_order": {"agree": 2, "disagree": 0, "too_close_to_tell": 1}, "mean_difference": 0.337, "mean_absolute_difference_as_percent_of_the_mean_size": 12.4, "mean_absolute_difference_in_changes_between_members_as_percent_of_their_mean_size": 35.6}, "CCSD(T) against ωB97M-V": {"on_each_member's_sign": {"agree": 2, "disagree": 0}, "on_each_pair's_order": {"agree": 0, "disagree": 0, "too_close_to_tell": 1}, "mean_difference": 0.385, "mean_absolute_difference_as_percent_of_the_mean_size": 15.4, "mean_absolute_difference_in_changes_between_members_as_percent_of_their_mean_size": 104.5}}}, {"quantity": "the threshold at 0 K of dissociative ionisation, in eV", "methods_and_checks": ["A threshold is the least energy that an electron has to bring for the parts at rest, with no barrier or resonance calculated, and a negative one means that the step gives out energy. Single points in PySCF, in a triple-zeta basis with diffuse functions (quadruple zeta for CCSD(T)), on ωB97X-D3(BJ) structures, with a shared spin–orbit shift and, unless the value is vertical, zero-point energy. A member may never have been made. Each ion has the lowest form that any start reached. Other isomers weren't searched for, and may lie lower. The check that follows covers only the members that are marked as within it. On 16 measured thresholds of dissociative ionisation (of halomethanes, three hydrides and three carbonyls), ωB97M-V is off by a mean of 0.25 eV (2.1%), which passes the limit of 3% that was set beforehand, as do its trends."], "members": [{"member": "e⁻ + IrCp(PF3) → IrCp⁺ + PF3 + 2 e⁻ (X = Cp)", "note": "The singlet of IrCp(PF3) lies too close to its triplet to be sure of its spin.", "ωB97M-V": 9.15, "PBE0-D3(BJ)": 9.39, "r²SCAN-D4": 9.67, "B2GP-PLYP-D3(BJ)": 9.37}, {"member": "e⁻ + IrH(PF3) → IrH⁺ + PF3 + 2 e⁻ (X = H)", "note": "The spin–orbit shift, which is only rough for a transition metal's ions, is 0.40 eV for this value.", "ωB97M-V": 10.84, "PBE0-D3(BJ)": 11.11, "r²SCAN-D4": 11.35, "B2GP-PLYP-D3(BJ)": 11.37, "CCSD(T)": 11.18}, {"member": "e⁻ + IrCl(PF3) → IrCl⁺ + PF3 + 2 e⁻ (X = Cl)", "ωB97M-V": 11.27, "PBE0-D3(BJ)": 11.51, "r²SCAN-D4": 11.66, "B2GP-PLYP-D3(BJ)": 11.63, "CCSD(T)": 11.46}], "agreement": {"margin": 0.05, "all methods": {"on_each_member's_sign": {"agree": 3, "disagree": 0}, "on_each_pair's_order": {"agree": 3, "disagree": 0}}, "PBE0-D3(BJ) against ωB97M-V": {"on_each_member's_sign": {"agree": 3, "disagree": 0}, "on_each_pair's_order": {"agree": 3, "disagree": 0}, "mean_difference": 0.25, "mean_absolute_difference_as_percent_of_the_mean_size": 2.4, "mean_absolute_difference_in_changes_between_members_as_percent_of_their_mean_size": 1.4}, "r²SCAN-D4 against ωB97M-V": {"on_each_member's_sign": {"agree": 3, "disagree": 0}, "on_each_pair's_order": {"agree": 3, "disagree": 0}, "mean_difference": 0.473, "mean_absolute_difference_as_percent_of_the_mean_size": 4.5, "mean_absolute_difference_in_changes_between_members_as_percent_of_their_mean_size": 6.1}, "B2GP-PLYP-D3(BJ) against ωB97M-V": {"on_each_member's_sign": {"agree": 3, "disagree": 0}, "on_each_pair's_order": {"agree": 3, "disagree": 0}, "mean_difference": 0.37, "mean_absolute_difference_as_percent_of_the_mean_size": 3.6, "mean_absolute_difference_in_changes_between_members_as_percent_of_their_mean_size": 14.6}, "CCSD(T) against ωB97M-V": {"on_each_member's_sign": {"agree": 2, "disagree": 0}, "on_each_pair's_order": {"agree": 1, "disagree": 0}, "mean_difference": 0.265, "mean_absolute_difference_as_percent_of_the_mean_size": 2.4, "mean_absolute_difference_in_changes_between_members_as_percent_of_their_mean_size": 34.9}}}, {"quantity": "the threshold at 0 K of dissociative attachment, with the electron on what remains, in eV", "methods_and_checks": ["A threshold is the least energy that an electron has to bring for the parts at rest, with no barrier or resonance calculated, and a negative one means that the step gives out energy. Single points in PySCF, in a triple-zeta basis with diffuse functions (quadruple zeta for CCSD(T)), on ωB97X-D3(BJ) structures, with a shared spin–orbit shift and, unless the value is vertical, zero-point energy. A member may never have been made. Each ion has the lowest form that any start reached. Other isomers weren't searched for, and may lie lower. Thresholds of attachment aren't checked against measurements."], "members": [{"member": "e⁻ + IrCp(PF3) → IrCp⁻ + PF3 (X = Cp)", "note": "The singlet of IrCp(PF3) lies too close to its triplet to be sure of its spin.", "ωB97M-V": 1.67, "PBE0-D3(BJ)": 1.84, "r²SCAN-D4": 1.87, "B2GP-PLYP-D3(BJ)": 1.89}, {"member": "e⁻ + IrH(PF3) → IrH⁻ + PF3 (X = H)", "note": "The spin–orbit shift, which is only rough for a transition metal's ions, is 0.31 eV for this value. In the reference determinant of B2GP-PLYP-D3(BJ), IrH⁻ is a mixture of spins (⟨S²⟩ is 1.06, against 0.75 for a pure doublet), which makes B2GP-PLYP-D3(BJ) less sure.", "ωB97M-V": 0.89, "PBE0-D3(BJ)": 1.11, "r²SCAN-D4": 1.21, "B2GP-PLYP-D3(BJ)": 1.37, "CCSD(T)": 1.02}, {"member": "e⁻ + IrCl(PF3) → IrCl⁻ + PF3 (X = Cl)", "note": "The doublet of IrCl⁻ lies too close to its quartet to be sure of its spin.", "ωB97M-V": 0.49, "PBE0-D3(BJ)": 0.71, "r²SCAN-D4": 0.67, "B2GP-PLYP-D3(BJ)": 0.67, "CCSD(T)": 0.44}], "agreement": {"margin": 0.05, "all methods": {"on_each_member's_sign": {"agree": 3, "disagree": 0}, "on_each_pair's_order": {"agree": 3, "disagree": 0}}, "PBE0-D3(BJ) against ωB97M-V": {"on_each_member's_sign": {"agree": 3, "disagree": 0}, "on_each_pair's_order": {"agree": 3, "disagree": 0}, "mean_difference": 0.203, "mean_absolute_difference_as_percent_of_the_mean_size": 20.0, "mean_absolute_difference_in_changes_between_members_as_percent_of_their_mean_size": 4.2}, "r²SCAN-D4 against ωB97M-V": {"on_each_member's_sign": {"agree": 3, "disagree": 0}, "on_each_pair's_order": {"agree": 3, "disagree": 0}, "mean_difference": 0.233, "mean_absolute_difference_as_percent_of_the_mean_size": 23.0, "mean_absolute_difference_in_changes_between_members_as_percent_of_their_mean_size": 11.9}, "B2GP-PLYP-D3(BJ) against ωB97M-V": {"on_each_member's_sign": {"agree": 3, "disagree": 0}, "on_each_pair's_order": {"agree": 3, "disagree": 0}, "mean_difference": 0.293, "mean_absolute_difference_as_percent_of_the_mean_size": 28.9, "mean_absolute_difference_in_changes_between_members_as_percent_of_their_mean_size": 25.4}, "CCSD(T) against ωB97M-V": {"on_each_member's_sign": {"agree": 2, "disagree": 0}, "on_each_pair's_order": {"agree": 1, "disagree": 0}, "mean_difference": 0.04, "mean_absolute_difference_as_percent_of_the_mean_size": 13.0, "mean_absolute_difference_in_changes_between_members_as_percent_of_their_mean_size": 45.0}}}]}